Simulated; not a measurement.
{"formula": "PuI2", "space_group": "P6_3mc", "property": "magnetic ground state among collinear orders", "method": {"name": "r²SCAN+rVV10", "program": "dft", "known_error": "On compounds of Ce, Yb and the actinides in our tests, it told rightly whether a magnet has a net moment or is an antiferromagnet in 29 of 41, and gave moments to 30 of 43 that have no magnetic order."}, "notes": ["The moments are spins alone, and a site's is that within a sphere whose radius is about 0.4 of its atom's shortest bond.", "A label such as I2 counts that element's sites, in the structure's order.", "The values with spin–orbit coupling rest on a further run, with no atom moved and the spins started along c. All the others leave it out. A small change in an actinide's spin doesn't show that the coupling matters little.", "The polarisation is averaged over about 0.1 eV.", "A partly filled 5f shell has several states in r²SCAN, and a calculation can end in one that is up to 0.1 eV per atom above the lowest, with another gap and another ranking of the magnetic orders. In our tests, r²SCAN's volumes for metals with moments on plutonium ran from 6% too small to 10% too large. In our tests, r²SCAN put plutonium's dihalides, Pu₂Cl₅ and Pu₂Br₅ 50 to 150 meV per atom below mixtures of the metal and the trihalide. That is doubtful, since a study of the phase diagram of Pu and PuCl₃ found no lower chloride (Los Alamos report LADC-5728).", "The moments on plutonium are the spins alone, without the orbital moment, which opposes the spin and is usually as large or larger. The real moments on plutonium, and their order, may be quite different, and in many such metals they vanish. With five 5f electrons plutonium's real moment is about 1 μB at most, and with six it is zero, so a larger spin here doesn't mean a larger real moment.", "Without a U, r²SCAN+rVV10 can turn an insulating oxide or halide with moments into a metal.", "r²SCAN+rVV10 can give a metal moments that are too large, or that the real one lacks, and can choose the wrong order."], "caution": "Some of these results are doubtful; see the notes after them.", "values": {"magnetic_order": "ferromagnetic", "kind_of_order_is_decided_in_this_method": false, "net_moment_μB_per_formula_unit": 6.0, "magnetisation_T": 0.6, "site_moments_μB": {"Pu": 5.42, "I2": -0.04, "I1": -0.04}, "spin_polarisation_at_fermi_level_percent": 100, "whole_band_gap_of_the_insulating_spin_eV": 3.66, "with_spin_orbit": {"sizes_of_spin_moments_μB": {"Pu": 5.23}, "net_spin_moment_μB_per_formula_unit": 5.86}, "without_it_on_the_same_k_points": {"sizes_of_spin_moments_μB": {"Pu": 5.42}, "net_spin_moment_μB_per_formula_unit": 6.0}, "list_of_orders": [{"order": "parallel spins", "energy_meV_per_magnetic_atom": 0}, {"order": "spins opposed in none of the Pu–Pu pairs at 4.26 Å and half at 7.78 Å", "energy_meV_per_magnetic_atom": 0.8}, {"order": "spins opposed in none of the Pu–Pu pairs at 4.26 Å and all at 7.78 Å", "energy_meV_per_magnetic_atom": 1.6}, {"order": "spins opposed in 2/3 of the Pu–Pu pairs at 4.26 Å and 1/3 at 7.78 Å", "energy_meV_per_magnetic_atom": 127}]}, "structure": {"cell": {"a": 4.256, "c": 14.756}, "sites": [["Pu", "2b", "1/3", "2/3", 0], ["I", "2a", 0, 0, 0.1348], ["I", "2b", "1/3", "2/3", 0.3654]], "relaxed_in": "r²SCAN+rVV10", "starting_structure": "a guess, made by putting other elements into another crystal's structure, and relaxing or resizing it with learned potentials"}, "ground_state": {"method": "r²SCAN+rVV10", "program": "dft", "energy_above_hull_meV_per_atom": 26}, "notes_on_the_results": {"notes": ["By their coarse meshes of k-points, the list's energies can be several meV off.", "The crystal's relaxation began in space group Cmc2_1 with 6 atoms in the primitive cell, and ended within 0.03 Å of the higher symmetry of space group P6_3mc.", "The crystal lies 26 meV per atom above another structure of this formula, one built by analogy with a form of NdI₂, in space group I4/mmm.", "The magnetic order is undecided, since the lowest states are too close to rank with confidence. One of them has opposed spins and no net moment, and the values are for another.", "This is the lowest state found from 12 collinear starts. The list's distances and energies, per Pu, are from rougher runs with fewer k-points, on the structure relaxed from parallel spins. With the two compared states relaxed and with the full k-points, the best other state lies 0.8 meV per Pu higher. The list leaves out further states, from +127 up.", "It is a half-metal, with its gap in the minority spin. DFT can miss strong correlation in the 5f bands of plutonium, so the real states at the Fermi level may be quite different."]}}